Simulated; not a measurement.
{"pair": "Ar–Te", "atomic_numbers": [18, 52], "series": ["Short-range repulsion between Ar and another atom", "Short-range repulsion between Te and another atom"], "about": "The energy of two neutral atoms as they're pushed together, over that of the separate atoms in the same method. It sets how an ion scatters and slows in plasma etching, sputtering and implantation. Each value is that of the lowest electronic state found with the nuclei at rest. A real collision can be too fast to stay in that state, and can eject electrons, and in a solid the neighbours change the last few eV.", "method": "All-electron calculations in PySCF, spin-unrestricted, with scalar relativity (spin-free X2C), Gaussian nuclei, density fitting and no spin–orbit coupling. The basis is Dyall's uncontracted all-electron triple-zeta one, to which we added even-tempered diffuse functions, and d and f functions in its gaps. It has no counterpoise correction. Of the functionals, r²SCAN is the main one, and only ωB97M-V has a term for dispersion.", "search": "At each distance r²SCAN searched the spins and the numbers of filled σ, π, δ and φ orbitals, in the like double-zeta basis, with real orbitals and the symmetry C2v. It moved one electron at a time, tried the neighbouring distances' configurations and orbitals, and tried opposite spins on the two atoms. The other methods ranked up to twelve of its configurations within 2 eV of its lowest, in that basis. Its own lowest few and each of theirs were then run in the triple-zeta basis, where each method gives its lowest. They all start from r²SCAN's orbitals, so they can miss a state that it puts higher or lacks, as where Hartree–Fock would part the two spins further, or slide into another of the same symmetry. No solution's stability was tested, so one may be a saddle point, and too high. For each free atom, up to eight within 2 eV were run in every method. A d-block atom was also run from every high-spin filling of its s and d orbitals, and of their hybrids. Under about 100 eV, Hartree–Fock then made a like search of its own for the pair, and gives the lower of its two results. MP2 and CCSD(T) weren't run on that search's states.", "correlated_methods": "CCSD(T) is unrestricted MP2 in the triple-zeta basis, plus the difference between CCSD(T) and MP2 in the double-zeta one, without its highest empty orbitals. For the pair it's the lowest over the configurations that are lowest in r²SCAN, ωB97M-V or MP2. A run with an amplitude over 0.6 has broken down, and isn't counted, for the pair or for an atom. CCSD(T) also needs the same Hartree–Fock determinant in both bases. So under 100 eV it isn't given where a jump in the difference between their MP2 correlation energies suggests otherwise, as at about 0.2% of points. MP2 and CCSD(T) correlate the outer 24 of the 70 electrons, and are given only at distances where a gap still lies between those and the rest. In MP2 tests of four heavy pairs that freeze shallow shells, that raised the repulsion by up to 4% at 20 to 110 eV, and by up to 16% at a few eV.", "formulas": "ZBL, Kr–C and Molière aren't calculations of this pair. They're the general screened Coulomb formulas that simulators of sputtering and implantation use, with the last two on Firsov's screening length, as in SDTrimSP's manual (Mutzke et al., report IPP 2019-02).", "numerical_checks": "A sample of 89 pairs was searched again, about twice as widely. Atoms with open d shells are the hardest to search, and there is one such atom in 39 of those pairs, and two in 14. Of the sample's 1845 distances, the second search was over 0.05 eV lower at 5 (at worst by 0.08 eV, for Mg–La at 2.2 Å, or 4% of its energy of 2.11 eV), and the first at 4 (at worst by 0.12 eV, for Br–Zr at 2 Å, or 7.1% of its energy of -1.67 eV). At 24 test geometries of 12 pairs, a much finer grid, exact integrals on the same density, and dropping fewer nearly dependent functions each moved r²SCAN's repulsion by at most 0.004 eV, and at most 0.7%.", "lab_check": "This sort of pair hasn't been checked against measurements, which we have only for pairs of noble gases. Pairs of noble gases missed our check against 26 curves of 14 pairs, which were fitted to the scattering of fast beams between 1954 and 1974, and mostly come from one review (Leonas, Sov. Phys. Usp. 15, 266 (1973)). At the middles of those curves, from 0.4 to 78 eV, r²SCAN's closest approach is off by a mean 5.4% (the mark was 5%, the signed mean is +3.7% and the worst 13%), CCSD(T)'s by 5.4% and the ZBL formula's by 9.7%. In its changes between pairs, of a mean 0.61 Å, r²SCAN is off by 21% (the mark was a third), with the right sign in 219 of the 222 over 0.1 Å.", "free_atoms_in_r²SCAN": {"Ar": {"spin": 0, "highest_filled_level_eV": -10.71}, "Te": {"spin": 2, "highest_filled_level_eV": -5.5}}, "energies_eV": [{"distance_Å": 0.25, "r²SCAN": 9715.1, "LDA": 9690.4, "PBE0": 9710.5, "ωB97M-V": 9716.2, "Hartree–Fock": 9732.0, "ZBL": 9752.8, "Kr–C": 9488.4, "Molière": 9511.0}, {"distance_Å": 0.3, "r²SCAN": 6449.0, "LDA": 6428.2, "PBE0": 6445.3, "ωB97M-V": 6449.9, "Hartree–Fock": 6464.4, "ZBL": 6321.1, "Kr–C": 6182.5, "Molière": 6422.6}, {"distance_Å": 0.35, "r²SCAN": 4354.6, "LDA": 4337.8, "PBE0": 4351.8, "ωB97M-V": 4355.8, "Hartree–Fock": 4367.1, "ZBL": 4276.6, "Kr–C": 4195.5, "Molière": 4538.4}, {"distance_Å": 0.4, "r²SCAN": 3060.6, "LDA": 3046.1, "PBE0": 3058.7, "ωB97M-V": 3062.2, "Hartree–Fock": 3073.3, "MP2": 3067.8, "CCSD(T)": 3068.7, "ZBL": 2992.0, "Kr–C": 2936.9, "Molière": 3311.0}, {"distance_Å": 0.45, "r²SCAN": 2228.0, "LDA": 2214.9, "PBE0": 2226.6, "ωB97M-V": 2229.7, "Hartree–Fock": 2240.8, "MP2": 2235.2, "CCSD(T)": 2236.0, "ZBL": 2150.4, "Kr–C": 2107.8, "Molière": 2471.6}, {"distance_Å": 0.5, "r²SCAN": 1673.2, "LDA": 1661.4, "PBE0": 1672.1, "ωB97M-V": 1674.9, "Hartree–Fock": 1685.9, "MP2": 1680.3, "CCSD(T)": 1681.1, "ZBL": 1580.0, "Kr–C": 1544.3, "Molière": 1876.5}, {"distance_Å": 0.6, "r²SCAN": 989.3, "LDA": 980.3, "PBE0": 988.2, "ωB97M-V": 990.5, "Hartree–Fock": 998.1, "MP2": 993.9, "CCSD(T)": 994.5, "ZBL": 898.4, "Kr–C": 871.5, "Molière": 1121.1}, {"distance_Å": 0.7, "r²SCAN": 591.6, "LDA": 584.9, "PBE0": 590.9, "ωB97M-V": 592.7, "Hartree–Fock": 598.3, "MP2": 594.3, "CCSD(T)": 594.9, "ZBL": 538.2, "Kr–C": 518.1, "Molière": 692.1}, {"distance_Å": 0.8, "r²SCAN": 373.5, "LDA": 368.4, "PBE0": 373.1, "ωB97M-V": 374.6, "Hartree–Fock": 379.1, "MP2": 375.1, "CCSD(T)": 375.8, "ZBL": 335.2, "Kr–C": 320.2, "Molière": 437.0}, {"distance_Å": 0.9, "r²SCAN": 248.5, "LDA": 244.3, "PBE0": 248.1, "ωB97M-V": 249.1, "Hartree–Fock": 253.2, "MP2": 248.8, "CCSD(T)": 249.5, "ZBL": 215.1, "Kr–C": 203.8, "Molière": 280.4}, {"distance_Å": 1.0, "r²SCAN": 169.4, "LDA": 165.7, "PBE0": 169.0, "ωB97M-V": 169.9, "Hartree–Fock": 173.8, "MP2": 169.5, "CCSD(T)": 170.2, "ZBL": 141.5, "Kr–C": 132.6, "Molière": 182.3}, {"distance_Å": 1.1, "r²SCAN": 116.9, "LDA": 113.6, "PBE0": 116.5, "ωB97M-V": 117.3, "Hartree–Fock": 120.9, "MP2": 116.9, "CCSD(T)": 117.6, "ZBL": 95.03, "Kr–C": 87.81, "Molière": 119.7}, {"distance_Å": 1.2, "r²SCAN": 80.39, "LDA": 77.54, "PBE0": 80.06, "ωB97M-V": 80.73, "Hartree–Fock": 83.99, "MP2": 80.32, "CCSD(T)": 80.99, "ZBL": 65.02, "Kr–C": 58.9, "Molière": 79.22}, {"distance_Å": 1.3, "r²SCAN": 54.8, "LDA": 52.36, "PBE0": 54.52, "ωB97M-V": 55.09, "Hartree–Fock": 57.93, "MP2": 54.73, "CCSD(T)": 55.3, "ZBL": 45.24, "Kr–C": 39.92, "Molière": 52.82}, {"distance_Å": 1.4, "r²SCAN": 37.1, "LDA": 35.02, "PBE0": 36.88, "ωB97M-V": 37.33, "Hartree–Fock": 39.79, "MP2": 37.04, "CCSD(T)": 37.51, "ZBL": 31.96, "Kr–C": 27.29, "Molière": 35.42}, {"distance_Å": 1.5, "r²SCAN": 25.05, "LDA": 23.25, "PBE0": 24.86, "ωB97M-V": 25.22, "Hartree–Fock": 27.36, "MP2": 25.0, "CCSD(T)": 25.39, "ZBL": 22.9, "Kr–C": 18.77, "Molière": 23.88}, {"distance_Å": 1.6, "r²SCAN": 16.93, "LDA": 15.35, "PBE0": 16.76, "ωB97M-V": 17.04, "Hartree–Fock": 18.93, "MP2": 16.88, "CCSD(T)": 17.2, "ZBL": 16.63, "Kr–C": 12.99, "Molière": 16.17}, {"distance_Å": 1.8, "r²SCAN": 7.848, "LDA": 6.589, "PBE0": 7.722, "ωB97M-V": 7.878, "Hartree–Fock": 9.429, "MP2": 7.829, "CCSD(T)": 8.027, "ZBL": 9.068, "Kr–C": 6.301, "Molière": 7.498}, {"distance_Å": 2.0, "r²SCAN": 3.851, "LDA": 2.792, "PBE0": 3.741, "ωB97M-V": 3.806, "Hartree–Fock": 5.148, "MP2": 3.841, "CCSD(T)": 3.947, "ZBL": 5.143, "Kr–C": 3.099, "Molière": 3.52}, {"distance_Å": 2.2, "r²SCAN": 2.157, "LDA": 1.239, "PBE0": 2.053, "ωB97M-V": 2.045, "Hartree–Fock": 3.24, "MP2": 2.143, "CCSD(T)": 2.171, "ZBL": 3.011, "Kr–C": 1.541, "Molière": 1.669}, {"distance_Å": 2.4, "r²SCAN": 1.501, "LDA": 0.694, "PBE0": 1.397, "ωB97M-V": 1.329, "Hartree–Fock": 2.378, "MP2": 1.474, "CCSD(T)": 1.432, "ZBL": 1.807, "Kr–C": 0.773, "Molière": 0.798}, {"distance_Å": 2.6, "r²SCAN": 0.894, "LDA": 0.507, "PBE0": 0.892, "ωB97M-V": 0.924, "Hartree–Fock": 1.374, "MP2": 0.936, "CCSD(T)": 0.99, "ZBL": 1.106, "Kr–C": 0.39, "Molière": 0.384}, {"distance_Å": 2.8, "r²SCAN": 0.452, "LDA": 0.17, "PBE0": 0.461, "ωB97M-V": 0.461, "Hartree–Fock": 0.789, "MP2": 0.474, "CCSD(T)": 0.512, "ZBL": 0.687, "Kr–C": 0.198, "Molière": 0.186}, {"distance_Å": 3.0, "r²SCAN": 0.217, "LDA": 0.015, "PBE0": 0.231, "ωB97M-V": 0.214, "Hartree–Fock": 0.449, "MP2": 0.225, "CCSD(T)": 0.252, "ZBL": 0.432, "Kr–C": 0.101, "Molière": 0.091}, {"distance_Å": 3.25, "r²SCAN": 0.076, "LDA": -0.054, "PBE0": 0.092, "ωB97M-V": 0.066, "Hartree–Fock": 0.22, "MP2": 0.073, "CCSD(T)": 0.09, "ZBL": 0.245, "Kr–C": 0.044, "Molière": 0.037}, {"distance_Å": 3.5, "r²SCAN": 0.017, "LDA": -0.065, "PBE0": 0.032, "ωB97M-V": 0.008, "Hartree–Fock": 0.105, "MP2": 0.01, "CCSD(T)": 0.02, "ZBL": 0.14, "Kr–C": 0.019, "Molière": 0.015}], "closest_approach": {"about": "The turning point of a head-on collision with that energy in the centre-of-mass frame, by interpolating each method's energies.", "values": [{"energy_eV": 1, "distance_Å": {"r²SCAN": 2.561, "LDA": 2.265, "PBE0": 2.555, "ωB97M-V": 2.564, "Hartree–Fock": 2.715, "MP2": 2.575, "CCSD(T)": 2.596, "ZBL": 2.642, "Kr–C": 2.325, "Molière": 2.339}, "formulas'_errors_in_%_of_r²SCAN's_distance": {"ZBL": 3.2, "Kr–C": -9.2, "Molière": -8.7}, "of_the_methods_but_Hartree–Fock": {"spread_in_%_of_r²SCAN's_distance": 12.9, "against_ZBL": "all stop the atoms closer together"}}, {"energy_eV": 3, "distance_Å": {"r²SCAN": 2.079, "LDA": 1.983, "PBE0": 2.067, "ωB97M-V": 2.071, "Hartree–Fock": 2.247, "MP2": 2.078, "CCSD(T)": 2.086, "ZBL": 2.201, "Kr–C": 2.009, "Molière": 2.043}, "formulas'_errors_in_%_of_r²SCAN's_distance": {"ZBL": 5.9, "Kr–C": -3.3, "Molière": -1.7}, "of_the_methods_but_Hartree–Fock": {"spread_in_%_of_r²SCAN's_distance": 4.9, "against_ZBL": "all stop the atoms closer together"}}, {"energy_eV": 10, "distance_Å": {"r²SCAN": 1.735, "LDA": 1.701, "PBE0": 1.732, "ωB97M-V": 1.737, "Hartree–Fock": 1.782, "MP2": 1.735, "CCSD(T)": 1.741, "ZBL": 1.767, "Kr–C": 1.672, "Molière": 1.725}, "formulas'_errors_in_%_of_r²SCAN's_distance": {"ZBL": 1.8, "Kr–C": -3.7, "Molière": -0.6}, "of_the_methods_but_Hartree–Fock": {"spread_in_%_of_r²SCAN's_distance": 2.3, "against_ZBL": "all stop the atoms closer together"}}, {"energy_eV": 30, "distance_Å": {"r²SCAN": 1.454, "LDA": 1.438, "PBE0": 1.452, "ωB97M-V": 1.456, "Hartree–Fock": 1.475, "MP2": 1.454, "CCSD(T)": 1.457, "ZBL": 1.419, "Kr–C": 1.375, "Molière": 1.442}, "formulas'_errors_in_%_of_r²SCAN's_distance": {"ZBL": -2.4, "Kr–C": -5.4, "Molière": -0.8}, "of_the_methods_but_Hartree–Fock": {"spread_in_%_of_r²SCAN's_distance": 1.3, "against_ZBL": "all stop the atoms farther apart"}}, {"energy_eV": 100, "distance_Å": {"r²SCAN": 1.142, "LDA": 1.134, "PBE0": 1.141, "ωB97M-V": 1.143, "Hartree–Fock": 1.152, "MP2": 1.142, "CCSD(T)": 1.144, "ZBL": 1.087, "Kr–C": 1.068, "Molière": 1.143}, "formulas'_errors_in_%_of_r²SCAN's_distance": {"ZBL": -4.8, "Kr–C": -6.5, "Molière": 0.1}, "of_the_methods_but_Hartree–Fock": {"spread_in_%_of_r²SCAN's_distance": 0.9, "against_ZBL": "all stop the atoms farther apart"}}, {"energy_eV": 300, "distance_Å": {"r²SCAN": 0.853, "LDA": 0.849, "PBE0": 0.852, "ωB97M-V": 0.853, "Hartree–Fock": 0.857, "MP2": 0.853, "CCSD(T)": 0.854, "ZBL": 0.824, "Kr–C": 0.814, "Molière": 0.885}, "formulas'_errors_in_%_of_r²SCAN's_distance": {"ZBL": -3.3, "Kr–C": -4.5, "Molière": 3.7}, "of_the_methods_but_Hartree–Fock": {"spread_in_%_of_r²SCAN's_distance": 0.6, "against_ZBL": "all stop the atoms farther apart"}}, {"energy_eV": 1000, "distance_Å": {"r²SCAN": 0.598, "LDA": 0.596, "PBE0": 0.598, "ωB97M-V": 0.598, "Hartree–Fock": 0.6, "MP2": 0.599, "CCSD(T)": 0.599, "ZBL": 0.58, "Kr–C": 0.575, "Molière": 0.623}, "formulas'_errors_in_%_of_r²SCAN's_distance": {"ZBL": -3.0, "Kr–C": -3.8, "Molière": 4.2}, "of_the_methods_but_Hartree–Fock": {"spread_in_%_of_r²SCAN's_distance": 0.5, "against_ZBL": "all stop the atoms farther apart"}}, {"energy_eV": 3000, "distance_Å": {"r²SCAN": 0.403, "LDA": 0.4023, "PBE0": 0.4029, "ωB97M-V": 0.4031, "Hartree–Fock": 0.4036, "MP2": 0.4034, "CCSD(T)": 0.4034, "ZBL": 0.3996, "Kr–C": 0.3969, "Molière": 0.4165}, "formulas'_errors_in_%_of_r²SCAN's_distance": {"ZBL": -0.8, "Kr–C": -1.5, "Molière": 3.3}, "of_the_methods_but_Hartree–Fock": {"spread_in_%_of_r²SCAN's_distance": 0.3, "against_ZBL": "all stop the atoms farther apart"}}]}, "momentum_transfer_cross_section": {"about": "The classical scattering integral of 1 − cos θ over the impact area, at that energy in the centre-of-mass frame, by our own quadrature. A calculated curve counts only where it's positive, so the pair's attraction is left out. The nuclear stopping is the energy that the moving atom loses to one at rest, integrated over the impact area, and so is that area times half its loss in a head-on collision. It's for the elements' mean masses, and leaves out electronic stopping.", "values": [{"energy_eV": 100, "area_Å²": {"r²SCAN": 4.78, "LDA": 4.72, "PBE0": 4.77, "ωB97M-V": 4.79, "Hartree–Fock": 4.87, "MP2": 4.78, "CCSD(T)": 4.8, "ZBL": 4.37, "Kr–C": 4.2, "Molière": 4.74}, "formulas'_errors_in_%_of_r²SCAN's_area": {"ZBL": -8.7, "Kr–C": -12.2, "Molière": -0.9}, "nuclear_stopping": {"Ar on Te": {"energy_in_the_laboratory_eV": 131, "eV_Å²": {"r²SCAN": 228.0, "ZBL": 208.0}}, "Te on Ar": {"energy_in_the_laboratory_eV": 419, "eV_Å²": {"r²SCAN": 728.0, "ZBL": 665.0}}}}, {"energy_eV": 300, "area_Å²": {"r²SCAN": 2.83, "LDA": 2.8, "PBE0": 2.83, "ωB97M-V": 2.83, "Hartree–Fock": 2.86, "MP2": 2.83, "CCSD(T)": 2.84, "ZBL": 2.58, "Kr–C": 2.52, "Molière": 2.94}, "formulas'_errors_in_%_of_r²SCAN's_area": {"ZBL": -8.7, "Kr–C": -11.0, "Molière": 4.0}, "nuclear_stopping": {"Ar on Te": {"energy_in_the_laboratory_eV": 394, "eV_Å²": {"r²SCAN": 405.0, "ZBL": 370.0}}, "Te on Ar": {"energy_in_the_laboratory_eV": 1258, "eV_Å²": {"r²SCAN": 1290.0, "ZBL": 1180.0}}}}, {"energy_eV": 1000, "area_Å²": {"r²SCAN": 1.42, "LDA": 1.41, "PBE0": 1.42, "ωB97M-V": 1.42, "Hartree–Fock": 1.43, "MP2": 1.42, "CCSD(T)": 1.42, "ZBL": 1.33, "Kr–C": 1.31, "Molière": 1.55}, "formulas'_errors_in_%_of_r²SCAN's_area": {"ZBL": -5.9, "Kr–C": -7.7, "Molière": 9.4}, "nuclear_stopping": {"Ar on Te": {"energy_in_the_laboratory_eV": 1313, "eV_Å²": {"r²SCAN": 676.0, "ZBL": 636.0}}, "Te on Ar": {"energy_in_the_laboratory_eV": 4194, "eV_Å²": {"r²SCAN": 2160.0, "ZBL": 2030.0}}}}, {"energy_eV": 3000, "area_Å²": {"r²SCAN": 0.688, "LDA": 0.685, "PBE0": 0.687, "ωB97M-V": 0.688, "Hartree–Fock": 0.691, "MP2": 0.69, "CCSD(T)": 0.69, "ZBL": 0.663, "Kr–C": 0.654, "Molière": 0.748}, "formulas'_errors_in_%_of_r²SCAN's_area": {"ZBL": -3.5, "Kr–C": -4.9, "Molière": 8.8}, "nuclear_stopping": {"Ar on Te": {"energy_in_the_laboratory_eV": 3939, "eV_Å²": {"r²SCAN": 984.0, "ZBL": 949.0}}, "Te on Ar": {"energy_in_the_laboratory_eV": 12582, "eV_Å²": {"r²SCAN": 3140.0, "ZBL": 3030.0}}}}]}, "electronic_states": {"about": "In r²SCAN. The screening is the energy as a share of the bare nuclei's repulsion. The spin is the excess of electrons with one spin over those with the other, or 2S. Where S² is well over S(S + 1), the determinant mixes several spin states, and its spin needn't be the true ground state's. Other methods' spins are given where their lowest configuration's differs. A dipole is positive if the second atom's end is. The next configuration's energy is over the lowest's, and is given only where one that was run lies within 1 eV. It has to differ in its numbers of σ, π, δ or φ electrons, or of doubly filled orbitals.", "values": [{"distance_Å": 0.25, "screening": 0.18, "electrons": "28 σ, 28 π, 12 δ, 2 φ", "spin": 2, "S²": 2.0, "highest_filled_level_eV": -1.19, "dipole_D": 3.39, "starts_tried": 20}, {"distance_Å": 0.3, "screening": 0.144, "electrons": "29 σ, 29 π, 12 δ", "spin": 2, "S²": 2.0, "highest_filled_level_eV": -2.67, "dipole_D": 1.85, "spin_in_other_methods": {"LDA": 0, "PBE0": 0, "ωB97M-V": 0}, "next_configuration_eV": 0.04, "starts_tried": 19}, {"distance_Å": 0.35, "screening": 0.113, "electrons": "29 σ, 29 π, 12 δ", "spin": 2, "S²": 2.0, "highest_filled_level_eV": -3.19, "dipole_D": 2.58, "next_configuration_eV": 0.1, "starts_tried": 17}, {"distance_Å": 0.4, "screening": 0.0908, "electrons": "28 σ, 30 π, 12 δ", "spin": 2, "S²": 2.01, "highest_filled_level_eV": -3.08, "dipole_D": -3.71, "next_configuration_eV": 0.9, "starts_tried": 14}, {"distance_Å": 0.45, "screening": 0.0744, "electrons": "28 σ, 30 π, 12 δ", "spin": 2, "S²": 2.01, "highest_filled_level_eV": -3.14, "dipole_D": -3.74, "starts_tried": 20}, {"distance_Å": 0.5, "screening": 0.0621, "electrons": "28 σ, 30 π, 12 δ", "spin": 2, "S²": 2.01, "highest_filled_level_eV": -3.11, "dipole_D": -3.42, "next_configuration_eV": 0.97, "starts_tried": 25}, {"distance_Å": 0.6, "screening": 0.044, "electrons": "30 σ, 30 π, 10 δ", "spin": 4, "S²": 6.01, "highest_filled_level_eV": -3.79, "dipole_D": -2.51, "spin_in_other_methods": {"LDA": 2}, "next_configuration_eV": 0.33, "starts_tried": 20}, {"distance_Å": 0.7, "screening": 0.0307, "electrons": "30 σ, 30 π, 10 δ", "spin": 4, "S²": 6.01, "highest_filled_level_eV": -3.85, "dipole_D": -0.59, "starts_tried": 20}, {"distance_Å": 0.8, "screening": 0.0222, "electrons": "30 σ, 30 π, 10 δ", "spin": 4, "S²": 6.01, "highest_filled_level_eV": -3.28, "dipole_D": 0.23, "starts_tried": 18}, {"distance_Å": 0.9, "screening": 0.0166, "electrons": "30 σ, 31 π, 9 δ", "spin": 2, "S²": 2.01, "highest_filled_level_eV": -3.62, "dipole_D": -1.55, "spin_in_other_methods": {"LDA": 0, "PBE0": 0, "ωB97M-V": 0, "Hartree–Fock": 0, "MP2": 0, "CCSD(T)": 0}, "next_configuration_eV": 0.1, "starts_tried": 17}, {"distance_Å": 1.0, "screening": 0.0126, "electrons": "30 σ, 32 π, 8 δ", "spin": 0, "S²": 0.0, "highest_filled_level_eV": -4.36, "dipole_D": -3.75, "starts_tried": 11}, {"distance_Å": 1.1, "screening": 0.00954, "electrons": "30 σ, 32 π, 8 δ", "spin": 0, "S²": 0.0, "highest_filled_level_eV": -4.36, "dipole_D": -4.25, "starts_tried": 11}, {"distance_Å": 1.2, "screening": 0.00716, "electrons": "30 σ, 32 π, 8 δ", "spin": 0, "S²": 0.0, "highest_filled_level_eV": -4.36, "dipole_D": -4.47, "starts_tried": 7}, {"distance_Å": 1.3, "screening": 0.00529, "electrons": "30 σ, 32 π, 8 δ", "spin": 0, "S²": 0.0, "highest_filled_level_eV": -4.39, "dipole_D": -4.49, "starts_tried": 6}, {"distance_Å": 1.4, "screening": 0.00385, "electrons": "30 σ, 32 π, 8 δ", "spin": 0, "S²": 0.0, "highest_filled_level_eV": -4.47, "dipole_D": -4.4, "starts_tried": 6}, {"distance_Å": 1.5, "screening": 0.00279, "electrons": "30 σ, 32 π, 8 δ", "spin": 0, "S²": 0.0, "highest_filled_level_eV": -4.56, "dipole_D": -4.25, "starts_tried": 6}, {"distance_Å": 1.6, "screening": 0.00201, "electrons": "30 σ, 32 π, 8 δ", "spin": 0, "S²": 0.0, "highest_filled_level_eV": -4.67, "dipole_D": -4.09, "starts_tried": 5}, {"distance_Å": 1.8, "screening": 0.00105, "electrons": "30 σ, 32 π, 8 δ", "spin": 0, "S²": 0.0, "highest_filled_level_eV": -4.87, "dipole_D": -3.74, "starts_tried": 6}, {"distance_Å": 2.0, "screening": 0.000571, "electrons": "30 σ, 32 π, 8 δ", "spin": 0, "S²": 0.0, "highest_filled_level_eV": -5.04, "dipole_D": -3.34, "starts_tried": 7}, {"distance_Å": 2.2, "screening": 0.000352, "electrons": "30 σ, 32 π, 8 δ", "spin": 0, "S²": 0.0, "highest_filled_level_eV": -5.18, "dipole_D": -2.9, "starts_tried": 7}, {"distance_Å": 2.4, "screening": 0.000267, "electrons": "30 σ, 32 π, 8 δ", "spin": 0, "S²": 0.0, "highest_filled_level_eV": -5.32, "dipole_D": -2.45, "spin_in_other_methods": {"Hartree–Fock": 2}, "next_configuration_eV": 0.21, "starts_tried": 10}, {"distance_Å": 2.6, "screening": 0.000172, "electrons": "31 σ, 31 π, 8 δ", "spin": 2, "S²": 2.01, "highest_filled_level_eV": -5.2, "dipole_D": -1.55, "next_configuration_eV": 0.41, "starts_tried": 11}, {"distance_Å": 2.8, "screening": 9.38e-05, "electrons": "31 σ, 31 π, 8 δ", "spin": 2, "S²": 2.01, "highest_filled_level_eV": -5.28, "dipole_D": -1.11, "next_configuration_eV": 0.64, "starts_tried": 11}, {"distance_Å": 3.0, "screening": 4.82e-05, "electrons": "31 σ, 31 π, 8 δ", "spin": 2, "S²": 2.01, "highest_filled_level_eV": -5.35, "dipole_D": -0.77, "next_configuration_eV": 0.39, "starts_tried": 11}, {"distance_Å": 3.25, "screening": 1.82e-05, "electrons": "31 σ, 31 π, 8 δ", "spin": 2, "S²": 2.01, "highest_filled_level_eV": -5.41, "dipole_D": -0.47, "next_configuration_eV": 0.21, "starts_tried": 11}, {"distance_Å": 3.5, "screening": 4.52e-06, "electrons": "31 σ, 31 π, 8 δ", "spin": 2, "S²": 2.01, "highest_filled_level_eV": -5.44, "dipole_D": -0.28, "next_configuration_eV": 0.11, "starts_tried": 11}]}, "convergence_with_the_basis": [{"distance_Å": 0.4, "r²SCAN_eV": {"double_zeta": 3094.5, "triple_zeta": 3060.6, "quadruple_zeta": 3054.6}, "triple_over_quadruple_in_%": 0.2}, {"distance_Å": 0.9, "r²SCAN_eV": {"double_zeta": 252.9, "triple_zeta": 248.5, "quadruple_zeta": 248.0}, "triple_over_quadruple_in_%": 0.2}, {"distance_Å": 1.5, "r²SCAN_eV": {"double_zeta": 25.49, "triple_zeta": 25.05, "quadruple_zeta": 24.94}, "triple_over_quadruple_in_%": 0.4}, {"distance_Å": 2.0, "r²SCAN_eV": {"double_zeta": 3.964, "triple_zeta": 3.851, "quadruple_zeta": 3.818}, "triple_over_quadruple_in_%": 0.9}], "against_VASP": {"about": "How close VASP's PAW files can come. These are other runs than those above: r²SCAN without spin and with Fermi smearing of 0.3 eV, for the pair and its atoms, so that both codes treat spin and occupations alike. The values are free energies. VASP had its PBE-made files, a cubic box of 11 Å and the stated cutoff. Its error is against PySCF with all electrons, and includes those of its frozen cores, its overlapping spheres, its cutoff and its box, and that of PySCF's basis. The box's reached 3.5% in tests with Cs, at 3 eV. VASP's error is given as a percentage only where the all-electron repulsion is over 3 eV. A null is a run that didn't converge or finish, as VASP's may not where its spheres overlap far.", "values": [{"distance_Å": 0.9, "all_electrons_eV": 248.0, "VASP_eV": {"Ar and Te at 400 eV": 241.7, "Ar_GW and Te_sv_GW at 900 eV": 230.1}, "error_in_%": {"Ar and Te at 400 eV": -2.6, "Ar_GW and Te_sv_GW at 900 eV": -7.2}}, {"distance_Å": 1.0, "all_electrons_eV": 169.3, "VASP_eV": {"Ar and Te at 400 eV": 181.0, "Ar_GW and Te_sv_GW at 900 eV": 161.8}, "error_in_%": {"Ar and Te at 400 eV": 6.9, "Ar_GW and Te_sv_GW at 900 eV": -4.5}}, {"distance_Å": 1.1, "all_electrons_eV": 116.9, "VASP_eV": {"Ar and Te at 400 eV": 129.0, "Ar_GW and Te_sv_GW at 900 eV": 117.1}, "error_in_%": {"Ar and Te at 400 eV": 10.4, "Ar_GW and Te_sv_GW at 900 eV": 0.2}}, {"distance_Å": 1.2, "all_electrons_eV": 80.36, "VASP_eV": {"Ar and Te at 400 eV": 87.79, "Ar_GW and Te_sv_GW at 900 eV": 82.57}, "error_in_%": {"Ar and Te at 400 eV": 9.2, "Ar_GW and Te_sv_GW at 900 eV": 2.7}}, {"distance_Å": 1.3, "all_electrons_eV": 54.78, "VASP_eV": {"Ar and Te at 400 eV": 58.67, "Ar_GW and Te_sv_GW at 900 eV": 56.66}, "error_in_%": {"Ar and Te at 400 eV": 7.1, "Ar_GW and Te_sv_GW at 900 eV": 3.4}}, {"distance_Å": 1.4, "all_electrons_eV": 37.08, "VASP_eV": {"Ar and Te at 400 eV": 39.07, "Ar_GW and Te_sv_GW at 900 eV": 38.11}, "error_in_%": {"Ar and Te at 400 eV": 5.3, "Ar_GW and Te_sv_GW at 900 eV": 2.8}}, {"distance_Å": 1.5, "all_electrons_eV": 25.03, "VASP_eV": {"Ar and Te at 400 eV": 26.07, "Ar_GW and Te_sv_GW at 900 eV": 25.41}, "error_in_%": {"Ar and Te at 400 eV": 4.1, "Ar_GW and Te_sv_GW at 900 eV": 1.5}}, {"distance_Å": 1.6, "all_electrons_eV": 16.91, "VASP_eV": {"Ar and Te at 400 eV": 17.45, "Ar_GW and Te_sv_GW at 900 eV": 16.97}, "error_in_%": {"Ar and Te at 400 eV": 3.2, "Ar_GW and Te_sv_GW at 900 eV": 0.4}}, {"distance_Å": 1.8, "all_electrons_eV": 7.828, "VASP_eV": {"Ar and Te at 400 eV": 7.936, "Ar_GW and Te_sv_GW at 900 eV": 7.786}, "error_in_%": {"Ar and Te at 400 eV": 1.4, "Ar_GW and Te_sv_GW at 900 eV": -0.5}}, {"distance_Å": 2.0, "all_electrons_eV": 3.821, "VASP_eV": {"Ar and Te at 400 eV": 3.829, "Ar_GW and Te_sv_GW at 900 eV": 3.791}, "error_in_%": {"Ar and Te at 400 eV": 0.2, "Ar_GW and Te_sv_GW at 900 eV": -0.8}}, {"distance_Å": 2.2, "all_electrons_eV": 2.068, "VASP_eV": {"Ar and Te at 400 eV": 2.067, "Ar_GW and Te_sv_GW at 900 eV": 2.052}}]}, "run_times": ["a free atom's levels in PySCF, in r²SCAN and then Hartree–Fock, to choose its frozen core, 2 runs (1 atoms): 3 to 5 s each on 16 vCPUs (AMD EPYC).", "all-electron runs of a free atom in PySCF: a search of its configurations in r²SCAN, and then LDA, PBE0, ωB97M-V, Hartree–Fock, MP2 and CCSD(T), 2 runs (1 atoms): 6 to 67 s each on 16 vCPUs (AMD EPYC, Intel Xeon).", "all-electron runs of the pair at each distance in PySCF: a search of its configurations in r²SCAN, and then LDA, PBE0, ωB97M-V, Hartree–Fock, MP2 and CCSD(T) (2 atoms): 1,504 s on 32 vCPUs (AMD EPYC).", "a search of the pair's configurations, in all-electron Hartree–Fock in PySCF (2 atoms): 614 s on 16 vCPUs (AMD EPYC).", "all-electron r²SCAN single points without spin in PySCF, of the pair and its atoms (2 atoms): 61 s on 16 vCPUs (AMD EPYC)."]}